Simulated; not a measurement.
{"formula": "Y2V2O7", "space_group": "Fd-3m", "property": "band gap", "method": {"name": "HSE06, without phonons or spin–orbit coupling", "program": "dft", "known_error": "In our tests on seven magnetic oxides of Ti or V, HSE06's gap was 0.9 to 2.2 eV wider than the measured one."}, "notes": ["The least direct gap is taken within one spin.", "HSE06's band edges were sought on its k-mesh, at points where the ground state's bands lie at or near their edges, and where its own levels pointed to a narrower gap. So a place that symmetry doesn't fix is usually taken from those bands, and is only rough.", "HSE06 can hold up moments and open a false gap in a compound that is really a metal, as many with one d electron or a mixed valence are.", "Coordinates of k are in the reciprocal axes of the conventional cell.", "The remaining notes are on the crystal's structure and ground state.", "r²SCAN+U can choose the wrong magnetic order, or give one to a crystal that really has none.", "A U can give moments to a compound with one d electron that really has none, as it does the metal SrVO₃, and VO₂, whose ions really pair."], "caution": "The crystal's structure or ground state is in some doubt; see the notes after the results.", "values": {"band_gap_eV": 2.03, "gap_type": "indirect", "valence_top_at": "near k = (0.92, 0.5, 0)", "conduction_bottom_at": "Γ", "least_direct_gap_eV": 2.28, "least_direct_gap_at": "Γ", "sizes_of_the_largest_moments_within_atomic_spheres_μB": {"V": 0.83}}, "structure": {"origin_choice": 2, "cell": {"a": 10.002}, "sites": [["Y", "16c", 0, 0, 0], ["V", "16d", 0.5, 0.5, 0.5], ["O", "8a", 0.125, 0.125, 0.125], ["O", "48f", 0.4201, 0.125, 0.125]], "relaxed_in": "r²SCAN+U (U = 1 eV on V)", "starting_structure": "a calculated one from the Materials Project"}, "ground_state": {"method": "r²SCAN+U", "program": "dft", "energy_above_hull_meV_per_atom": 40, "band_gap_eV": 0.48, "magnetic_order": "ferromagnetic"}, "notes_on_the_results": {"notes": ["Both edges belong to the majority spin.", "The remaining notes are on the crystal's structure and ground state.", "Learned potentials relaxed some other structures of this formula and put them higher, and DFT didn't calculate them, so one may still be lower."]}, "run_times": {"this_property": ["HSE06 single point with band energies (22 atoms, 3×3×3 k-mesh, bands at 1 k-point, spin-polarised): 45 s on 16 vCPUs (AMD EPYC)."]}}